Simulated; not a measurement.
{"formula": "CoRuIr6", "space_group": "P4/mmm", "property": "magnetic ground state among collinear orders", "method": {"name": "r²SCAN", "program": "dft", "known_error": "On metals of V to Ni other than oxides and halides in our tests, it told rightly whether a magnet has a net moment or is an antiferromagnet in 82 of 96, made strong magnets' net moments 14% too large on average, and gave moments to 13 of 22 that have no magnetic order. Its competing phases and elements may have used any of our builds. Put on one zero, their energies agreed within 0.13 meV per atom in nine of ten, but about one magnetic run in fifty ended in another state."}, "notes": ["The moments are spins alone, and a site's is that within a sphere whose radius is about 0.4 of its atom's shortest bond.", "A label such as Ir3 counts that element's sites, in the structure's order.", "The values with spin–orbit coupling rest on a further run, with no atom moved and the spins started along c. All the others leave it out.", "r²SCAN puts the magnetic metals Cr, Fe and Co too low in energy beside many of their compounds, so one that has been made can seem unstable, most of all where that element is among its competing phases.", "Plain r²SCAN's moments in the antiferromagnetic metals that we tested were about right where the measured ones are large, but 1 to 2 μB too high where those are about 2 μB or less. Plain r²SCAN also gives moments, small or large, to many metals that have no magnetic order."], "caution": "Some of these results are doubtful; see the notes after them.", "structure": {"cell": {"a": 3.808, "c": 7.604}, "sites": [["Co", "1a", 0, 0, 0], ["Ru", "1b", 0, 0, 0.5], ["Ir", "1c", 0.5, 0.5, 0], ["Ir", "1d", 0.5, 0.5, 0.5], ["Ir", "4i", 0, 0.5, 0.2495]], "relaxed_in": "r²SCAN", "starting_structure": "a calculated one from the Alexandria database"}, "values": {"magnetic_order": "antiferromagnetic", "kind_of_order_is_decided_in_this_method": true, "net_moment_μB_per_formula_unit": 0.0, "site_moments_μB": {"Co": [2.08, -2.08], "Ru": [0.11, -0.11], "Ir3": [0.08, -0.08, 0.0]}, "with_spin_orbit": {"sizes_of_spin_moments_μB": {"Co": 2.0}}, "without_it_on_the_same_k_points": {"sizes_of_spin_moments_μB": {"Co": 2.04}}, "list_of_orders": [{"order": "the ground state's order (spins opposed in half of the Co–Co pairs at 3.81 Å and none at 7.59 Å)", "energy_meV_per_magnetic_atom": -118}, {"order": "spins opposed in half of the Co–Co pairs at 3.81 Å and all at 7.59 Å", "energy_meV_per_magnetic_atom": -47}, {"order": "parallel spins", "energy_meV_per_magnetic_atom": 0}, {"order": "spins opposed in all of the Co–Co pairs at 3.81 Å and none at 7.59 Å", "energy_meV_per_magnetic_atom": 0.5}]}, "ground_state": {"method": "r²SCAN", "program": "dft", "energy_above_hull_meV_per_atom": 9}, "notes_on_the_results": {"notes": ["By their coarse meshes of k-points, the list's energies can be several meV off.", "Spins are opposed in half of the Co–Co pairs at 3.81 Å and in all at 5.39 Å. The spins form alternating (100) layers, 3.8 Å apart.", "This is the lowest state found from eight collinear starts. The list's distances and energies, per Co, are from rougher runs with fewer k-points, on the structure relaxed from parallel spins. With the two compared states relaxed and with the full k-points, this state lies 111 meV per Co below parallel spins. The list leaves out further states, from +44 up."]}}